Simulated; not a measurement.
{"property": "capture of carriers at a defect's level", "host": "bixbyite In₂O₃", "formula": "In2O3", "space_group": "Ia-3", "defect": "F on a site of O next to Mo on a site of In", "symbol": "F_O–Mo_In", "level": "(+3/+2)", "lies_on": "site 2 of In's 2 kinds (6 O at a mean 2.19 Å in the crystal)", "series": ["Capture at the levels of F_O–Mo_In in bixbyite In₂O₃", "Capture at the (+3/+2) level of F_O in bixbyite In₂O₃, alone and with a neighbouring defect", "Capture at the (+3/+2) level of Mo_In in bixbyite In₂O₃, alone and with a neighbouring defect"], "method": "Every value is calculated by DFT, and not measured, in our plane-wave PAW DFT code. Each is under its method's name: the screened hybrid HSE06; DD-r²SCAN, which is r²SCAN with a share of 1/ε∞ = 0.232 of unscreened exact exchange; the middle-range hybrid HISS; or plain r²SCAN, whose gap is too narrow. The cell has 160 sites, on r²SCAN's lattice, with one mean-value k-point and smooth cutoffs centred on 510 eV (HSE06 and HISS) and 570 eV (DD-r²SCAN and r²SCAN). Each charge's start came from a search of many sites, shapes and spins in r²SCAN and HSE06, on an earlier build. HSE06 relaxed those starts. To find two states that a downhill path joins, one charge's structure is then given the other charge and relaxed. Each method relaxed both states at those spins, and followed each along the line through the minima, with closed shells kept unpolarised. Lower electronic states were searched for at both minima's structures, and not at the other points. The points take a looser SCF tolerance than the default, which moved a test's energy by under 0.2 meV. Where the carrier leaves its orbital on the defect, the difference of the two curves is extended as a straight line. Levels have Kumagai and Oba's correction (Phys. Rev. B 89, 195205), and count from that method's own band edges. The ions beyond the cell are added, as a second vibration that a point charge displaces, to the relaxation energies, Huang–Rhys factors, light, barriers and cross-sections. Cross-sections follow Alkauskas, Yan and Van de Walle (Phys. Rev. B 90, 075202), on each method's anharmonic curves. All take HSE06's electron–phonon coupling with the bands within 26 meV of the edge, uncorrected for the cell's charge, and a point charge's Sommerfeld factor at HSE06's harmonic mean mass. That analysis is by our own code. There is no spin–orbit coupling, dispersion term, vibrational entropy or narrowing of the gap by vibrations.", "lab_check": {"result": "This kind missed most of the marks that were set before it was compared with measurements. Only its levels passed. The figures are HSE06's, mostly for Si, Ge and GaN, and no gate oxide or silicon nitride was checked.", "levels": "Passed in HSE06 and DD-r²SCAN, and missed in the other two. 55 of 57 were found, and missed by 0.13 eV on average (10% of the gap), and by up to 0.67. DD-r²SCAN's missed by 0.13, HISS's by 0.18 and r²SCAN's by 0.28. Differences within a host missed by 0.14 eV, which is 90% of their mean size, though those over 0.2 eV had the right sign in 93% of pairs. The only three in oxides (Ga₂O₃ and ZnO) were all about 0.4 eV too shallow (34 to 71% of their depth). HSE06's gaps of GaN and AlN are 8% too narrow, and the other hybrids' 5 to 16% too wide. Oxides' gaps may be further off.", "relaxation_energies": "Missed. 20 were too large by 0.17 eV on average (53% of the measured mean), as an offset and not a factor, and the other hybrids' were larger still. In GaN about 0.07 eV of that comes from how the measured ones are defined. Changes within a host were good to 28%, and those over 0.1 eV had the right sign in 96% of pairs. Ten phonon energies were 37% too low, largely as they leave out the ions beyond the cell.", "light": "Missed. All 16 energies were too low, by 0.45 eV on average (17%; DD-r²SCAN's missed by 12% and HISS's by 11%) and by up to 1.3 in ZnO, though changes over 0.2 eV within a host all had the right sign. Ten widths in GaN were within 11% on average, but their order was unreliable.", "cross_sections": "Missed badly. 30 of 44 got a value. The 16 that release under three times their relaxation energy were off by a median factor of 10, and by up to 10⁵. The other 14 were off by a median factor of about 6,000, and by up to 10¹⁰ or more, nearly all too low, as were all 7 at attractive centres.", "barriers": "Missed. The cross-sections' own had a value for only 11, which missed by 0.02 eV on average, or as much as their size. Of the 16 classical barriers on the curves, 8 were under 0.1 eV, and the rest were 0.12 to 2.3 eV. So a high barrier or a small cross-section here doesn't show that the real capture is slow."}, "known_error": "A random sample, of 69 levels of 25 defects, was repeated in HSE06 in a cell about twice as large, at one k-point. In gaps over 2 eV the levels moved by 0.3% of the gap on average, the relaxation energies by 1.5% of their mean and the barriers by 5% of theirs. In narrower gaps those were 1.3%, 7% and 27%, the last mostly in a few cases. Cross-sections typically moved under twofold, but at worst by over 10⁵ (in Ge). By the later, fuller set of those repeats, about one in nine distances between the minima, and one in seven Huang–Rhys factors, moved by 10% or more. Searching 26 crossings in all coordinates changed their barriers by about 20% of their mean, and lowered 5 by over 0.1 eV. In a small cell, VASP's HSE06 repeated 172 sums of the two relaxation energies to 0.3% of their mean in the wider gaps, and to 0.5% in the narrower. In one more it ended in another electronic state, and was 55% higher. A barrier that rests on an extended curve is rough. Searching 61 defects again, with three times the random moves, found a lower state at 7 of their 183 stable charges (4%).", "definitions": "Q is the mass-weighted distance along the straight line from the higher charge's minimum (x = 0) to the lower's (x = 1). A charge's relaxation energy is its energy at the other's structure above its own minimum. Its phonon energy is from the cell's curvature along Q about that minimum, and its Huang–Rhys factor counts the phonons in its relaxation. A barrier on the curves is the least classical energy at which the two states meet, with the carrier at its band's edge. Tunnelling or a crossing off the line can make a real activation energy far lower, and a repulsive centre's field adds to it. Marcus's is (released − λ)²/4λ, for the mean relaxation energy λ, where the two are within twofold. A capture is inverted if it releases more than the final charge's relaxation energy. Light's energies are vertical ones, between the level and that band's edge. They're given where they lie in the gap and both charges keep the carrier on the defect, and don't show that it glows. A width is at half height, for a Gaussian. It takes one vibration along the line for all those in the cell, and so is narrower than they would give wherever soft and stiff ones both take part. A cross-section is for direct capture by many phonons alone, into one final structure, and is the coefficient over √(3kT/m), with the density-of-states mass. It leaves out capture through excited or hydrogen-like states, other vibrations, Auger capture and light, so a real one can be far larger. The carrier is taken to be in its band, though many oxides trap holes by themselves. A host's atom between the sites, with an empty site beside it, has sometimes just swung aside by about 1 Å, with its bonds whole. A small v is a vacancy.", "notes_with_values_in_HSE06_unless_they_name_another_method": ["In this host HSE06 traps a hole with no defect, about 0.12 eV from its band's edge. So a defect binds one only by as much as its level is deeper than that.", "Some of these results are doubtful; see the notes after them."], "band_gap_eV": {"HSE06": 2.6, "DD-r²SCAN": 3.52, "HISS": 3.55, "r²SCAN": 1.67}, "level_above_valence_band_eV": {"HSE06": 1.98, "DD-r²SCAN": 2.28, "HISS": 2.24, "r²SCAN": 1.36}, "distance_between_the_minima_u½Å": {"HSE06": 2.0, "DD-r²SCAN": 2.02, "HISS": 2.1, "r²SCAN": 1.83}, "longest_move_of_an_atom_Å": {"HSE06": 0.19, "DD-r²SCAN": 0.19, "HISS": 0.2, "r²SCAN": 0.18}, "part_of_each_relaxation_energy_from_ions_beyond_the_cell_eV": 0.22, "states": [{"charge": 3, "net_spin_μB": 1, "structure_in_HSE06": "One F lies on a 4-fold site of O, with 3 In at 2.21 to 2.42 Å, 1 Mo at 2.38 Å and 5 O at 2.57 to 2.84 Å. One Mo lies on a 6-fold site of In, with 5 O at 1.85 to 2.16 Å and 1 F at 2.38 Å. Those two atoms are 2.38 Å apart.", "relaxation_energy_eV": {"HSE06": 1.06, "DD-r²SCAN": 1.12, "HISS": 1.2, "r²SCAN": 0.92}, "phonon_energy_meV": {"HSE06": 45, "DD-r²SCAN": 46, "HISS": 46, "r²SCAN": 44}, "Huang_Rhys_factor": {"HSE06": 22.0, "DD-r²SCAN": 23.0, "HISS": 24.0, "r²SCAN": 19.0}}, {"charge": 2, "net_spin_μB": 2, "structure_in_HSE06": "One F lies on a 4-fold site of O, with 3 In at 2.23 to 2.41 Å, 1 Mo at 2.32 Å and 5 O at 2.60 to 2.87 Å. One Mo lies on a 6-fold site of In, with 5 O at 1.91 to 2.14 Å and 1 F at 2.32 Å. Those two atoms are 2.32 Å apart.", "relaxation_is_a_rough_one_from_an_extended_curve_in": "HSE06 and r²SCAN", "relaxation_energy_eV": {"HSE06": 1.07, "DD-r²SCAN": 1.15, "HISS": 1.25, "r²SCAN": 0.76}, "phonon_energy_meV": {"HSE06": 42, "DD-r²SCAN": 43, "HISS": 43, "r²SCAN": 42}, "Huang_Rhys_factor": {"HSE06": 23.0, "DD-r²SCAN": 25.0, "HISS": 27.0, "r²SCAN": 16.0}}], "electron_capture": {"reaction": "F_O–Mo_In(+3) + e⁻ → F_O–Mo_In(+2)", "centre": "attractive", "energy_released_eV": {"HSE06": 0.63, "DD-r²SCAN": 1.24, "HISS": 1.31, "r²SCAN": 0.31}, "barrier_rests_on_an_extended_curve_in": "HSE06, DD-r²SCAN, HISS and r²SCAN", "barrier_on_the_curves_eV": {"HSE06": 0.05, "DD-r²SCAN": 0.0, "HISS": 0.0, "r²SCAN": 0.08}, "Marcus's_barrier_eV": {"HSE06": 0.05, "DD-r²SCAN": 0.0, "HISS": 0.0, "r²SCAN": 0.08}, "emitted_light_eV": {"DD-r²SCAN": 0.09, "HISS": 0.06}, "absorbed_light_that_frees_the_carrier_eV": {"HSE06": 1.69, "DD-r²SCAN": 2.36, "HISS": 2.51, "r²SCAN": 1.23}, "direct_multiphonon_cross_section_at_300_K_cm²": {"HSE06": 1.8e-14, "DD-r²SCAN": 1.2e-13, "HISS": 1.2e-13, "r²SCAN": 6.8e-15}, "its_range_among_the_hybrids_in_decades": 0.8, "in_HSE06": {"coupling_eV_per_u½Å": 0.034, "coupling_taken_at": "F_O–Mo_In(+2)", "Sommerfeld_factor_at_300_K": 22.0, "coefficient_at_300_K_cm³_per_s": 4.6e-07, "cross_section_cm²": {"150 K": 2.6e-14, "450 K": 1.5e-14}, "its_activation_energy_near_300_K_eV": -0.01}}, "hole_capture": {"reaction": "F_O–Mo_In(+2) + h⁺ → F_O–Mo_In(+3)", "centre": "repulsive", "energy_released_eV": {"HSE06": 1.98, "DD-r²SCAN": 2.28, "HISS": 2.24, "r²SCAN": 1.36}, "barrier_rests_on_an_extended_curve_in": "HSE06, DD-r²SCAN, HISS and r²SCAN", "barrier_on_the_curves_eV": {"r²SCAN": 0.06}, "Marcus's_barrier_eV": {"HSE06": 0.2, "DD-r²SCAN": 0.29, "HISS": 0.21, "r²SCAN": 0.08}, "emitted_light_eV": {"HSE06": 0.92, "DD-r²SCAN": 1.16, "HISS": 1.03, "r²SCAN": 0.44}, "its_width_at_0_K_eV": {"HSE06": 0.51, "DD-r²SCAN": 0.52, "HISS": 0.54}, "absorbed_light_that_frees_the_carrier_eV": {"DD-r²SCAN": 3.43, "HISS": 3.48}, "doubts_on_the_cross_section": "A point charge overstates the repulsion of so heavy or weakly screened a carrier.", "direct_multiphonon_cross_section_at_300_K_cm²": {"HSE06": "under 1e-24", "DD-r²SCAN": "under 1e-24", "HISS": "under 1e-24", "r²SCAN": "under 1e-24"}, "in_HSE06": {"coupling_eV_per_u½Å": 0.01, "coupling_taken_at": "F_O–Mo_In(+2)", "Sommerfeld_factor_at_300_K": 2.3e-10}}, "agreement_between_methods": {"the_level_lies": {"in the gap's upper half": "HSE06, DD-r²SCAN, HISS and r²SCAN"}, "the_lower_barrier_on_the_curves_is": {"the electron's": "HSE06, DD-r²SCAN and HISS", "neither, within 0.05 eV or both too high": "r²SCAN"}, "the_electron's_capture_is": {"not inverted": "HSE06 and r²SCAN", "inverted": "DD-r²SCAN and HISS"}, "the_hole's_capture_is": {"inverted": "HSE06, DD-r²SCAN, HISS and r²SCAN"}, "range_of_λ_among_the_hybrids_as_percent_of_its_mean": 14}, "atoms_in_HSE06": {"orbital_that_takes_the_carrier": "By Löwdin's projections at x = 0.5 and one k-point, which can make like atoms differ, it has 67% on Mo1 (mostly d), 6% on O3 (mostly p), 6% on O1 (mostly p) and 5% on O4 (mostly p), and 1% on the half of the atoms that is furthest from the defect.", "bonds_and_near_distances_that_change_most_Å_from_+3_to_+2": ["In5–O1 2.521 → 2.318", "O1–Mo1 1.849 → 1.988", "In4–O3 2.474 → 2.340", "O3–Mo1 1.869 → 1.991", "O4–In6 2.424 → 2.311", "O1–In1 2.369 → 2.260"], "columns": "atom | place at x = 0, in Å from the defect's middle | move to x = 1, in Å | moments at x = 0 and 1, in μB | Bader charges likewise", "nearest_atoms": ["F1 | -0.70 -0.74 0.61 | 0.04 0.04 -0.03 | 0.01 0.01 | -0.81 -0.81", "Mo1 | 0.70 0.74 -0.61 | -0.02 0.01 -0.02 | 0.79 1.61 | 2.63 2.33", "O1 | 0.07 -0.51 -1.83 | -0.14 -0.03 -0.12 | 0.00 0.04 | -1.19 -1.26", "O2 | 2.03 1.60 -1.59 | 0.04 0.02 -0.01 | 0.06 0.06 | -1.20 -1.25", "O3 | 0.04 1.79 0.79 | -0.10 0.09 0.05 | 0.00 0.04 | -1.20 -1.26", "O4 | 1.95 -0.22 0.49 | 0.07 -0.03 0.02 | 0.05 0.07 | -1.24 -1.29", "O5 | -0.56 2.08 -1.75 | 0.01 0.01 -0.01 | 0.01 0.02 | -1.29 -1.29", "In1 | -1.65 -1.91 -1.00 | 0.02 0.02 -0.03 | 0.00 0.01 | 2.00 1.99", "In2 | -1.62 0.76 2.04 | 0.03 0.03 -0.01 | 0.00 0.01 | 2.00 1.99", "In3 | 1.06 -1.54 2.07 | 0.01 0.01 -0.02 | 0.01 0.01 | 1.98 1.98", "O6 | -0.21 -0.24 3.28 | 0.01 -0.01 0.01 | 0.00 0.00 | -1.29 -1.30", "In4 | -1.62 3.26 -0.30 | 0.03 -0.02 0.02 | 0.00 0.01 | 1.97 1.97", "In5 | -1.64 0.79 -3.15 | 0.04 -0.05 0.01 | 0.01 0.02 | 1.97 1.97", "In6 | 3.54 -1.88 -0.27 | -0.03 0.03 0.01 | 0.00 0.01 | 1.98 1.97"]}, "curves_in_HSE06": {"columns": "x | Q in u½Å | the cell's energy in eV above its own minimum, of F_O–Mo_In(+3) | of F_O–Mo_In(+2). Brackets mark a point that the curve leaves out, as one charge's electrons are changing their state there or before it, and a dash one that wasn't obtained.", "points": ["-1.51 | -3.02 | (2.209) | (3.158)", "-1.13 | -2.27 | 1.418 | (1.931)", "-0.77 | -1.53 | 0.619 | (1.139)", "-0.39 | -0.79 | 0.154 | (0.681)", "0.00 | 0.00 | 0.000 | (0.532)", "0.25 | 0.50 | 0.057 | 0.480", "0.50 | 1.00 | 0.222 | 0.212", "0.75 | 1.50 | 0.486 | 0.053", "1.00 | 2.00 | 0.838 | 0.000", "1.41 | 2.81 | (1.568) | 0.137", "1.85 | 3.70 | – | 0.598", "2.31 | 4.61 | – | 1.404", "2.77 | 5.54 | – | 2.611"]}, "host_crystal": {"primitive_cell_Å": ["5.0785 5.0785 5.0785", "5.0785 -5.0785 -5.0785", "-5.0785 5.0785 -5.0785"], "supercell_matrix": [[-1, 1, 0], [-1, -1, -2], [-1, -2, -1]], "nearest_image_Å": 14.4, "means_over_directions_in_r²SCAN": {"optical_permittivity": 4.31, "static_permittivity": 10.5, "mean_longitudinal_optical_phonon_meV": 70}, "masses_of_one_band_and_valley_in_HSE06": {"electron": {"density_of_states": 0.22, "harmonic_mean": 0.22}, "hole": {"density_of_states": 5.0, "harmonic_mean": 4.4}}}, "notes_on_the_results": {"notes_with_values_in_HSE06_unless_they_name_another_method": ["In the search for starts this pair at +3 and +2 lay above its separated parts at every Fermi level, so there it isn't bound, and would last only while they can't move.", "When the lowest F_O–Mo_In(+3) was given an electron, a carrier stayed spread over the cell as it relaxed."]}, "run_times": ["HSE06 relaxation and search for lower electronic states in our DFT code, 4 runs (160 atoms): 33 to 48 s each on one H100.", "HSE06 in our DFT code: both charges' relaxations, the points of both curves, and the searches for lower electronic states (160 atoms): 361 s on one H100.", "HSE06 relaxation of the perfect supercell, and band edges in the primitive cell, in our DFT code (160 atoms): 18 s on one H200.", "HSE06 electron–phonon couplings with the band edges in our DFT code (160 atoms): 168 s on one H100.", "DD-r²SCAN in our DFT code: both charges' relaxations, the points of both curves, and the searches for lower electronic states (160 atoms): 441 s on one H100.", "DD-r²SCAN relaxation of the perfect supercell, and band edges in the primitive cell, in our DFT code (160 atoms): 16 s on one H100.", "HISS in our DFT code: both charges' relaxations, the points of both curves, and the searches for lower electronic states (160 atoms): 415 s on one H100.", "HISS relaxation of the perfect supercell, and band edges in the primitive cell, in our DFT code (160 atoms): 38 s on one H200.", "r²SCAN in our DFT code: both charges' relaxations, the points of both curves, and the searches for lower electronic states (160 atoms): 1,664 s on 32 vCPUs (Intel Xeon 6975P-C).", "r²SCAN relaxation of the perfect supercell, and band edges in the primitive cell, in our DFT code (160 atoms): 84 s on 32 vCPUs (Intel Xeon)."]}